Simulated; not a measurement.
{"material": "amorphous SiO₂", "defect": "interstitial Mg", "method": "These results are calculated by density functional theory, in the hybrid HSE06 unless a key names another functional. The film is modelled by 6 periodic cells, with no surface, which were chosen from 12 for a low energy, a wide gap and few dangling bonds. First the learned potential PET-MAD-S 1.6 quenched them from the melt at about 80 K/ps, with springs to keep hot anions from pairing. r²SCAN then aged each by keeping whichever of over 100 local disturbances lowered it, and r²SCAN+rVV10 relaxed it to zero stress. Plain r²SCAN then relaxed its atoms once more. Each site is a random hollow of a cell. The film only relaxes about the defect, and isn't melted or annealed with it, so an impurity that was there during growth may be bonded otherwise. The search can move the defect by a bond or more, and to another place at each charge. Our plane-wave PAW DFT code relaxed each charge at fixed volume and spin, first in r²SCAN (500 eV) from distorted starts and from the neighbouring charges' structures, and then in HSE06 (450 eV) from the best of those, at the k-point (¼, ¼, ¼), with Γ too for the band edges. Spin–orbit coupling and zero-point motion are left out. Charged cells have Kumagai and Oba's correction, and vertical levels that of Gake et al., both in our own code, with the film's dielectric constants from perturbation theory in r²SCAN, at Γ in one to three of its cells.", "known_error": "In our tests, mostly on vacancies, H and main-group guests in oxides and nitrides, a site's thermodynamic level in HSE06 moved by 0.05 eV in VASP at the same structures (root mean square), by 0.2 in a cell four times as large, and by 0.2 with 60% more starts, which moved a mean of six sites by 0.1. Most hardly moved, and a few by 1 eV or more. Those starts moved HSE06's vertical levels by 0.4 eV, and formation energies in both HSE06 and r²SCAN by 0.2, apart from two sites in Si₃N₄. Where we compared them, HSE06's gaps of such cells lay from about 1.5 eV under measured ones (SiO₂ and AlN) to about 1 over (Nb₂O₅), so whether a level near an edge is in a real film's gap isn't settled.", "check_against_measurements": "In HSE06, eleven vertical levels in amorphous oxides were 0.9 eV from measured absorption, photoemission and detrapping energies (root mean square), which misses our bar of 0.6, though an absorption also has the attraction that these leave out. The error in a change was 1.2 eV, against 2.1 for predicting none. HSE06's thermodynamic levels in two silicate glasses failed against redox potentials in melts: under 80% of pairs were in order, and changes were worse than predicting none. A melt compensates each charge and these cells don't, and the errors follow the defect's charge, by about 1 eV for each unit.", "warnings": ["Some of these results are doubtful; see the notes after them."], "definitions": "A level is the Fermi level at which two relaxed charges are equal in energy, whatever barrier lies between them. A vertical level keeps the atoms of its first charge, and has no attraction between electron and hole. Each method's edges are its own highest filled and lowest empty levels of the same cell with nothing added. They can be tail states, and they and the film's own traps can lie on the miscoordinated atoms that a fast quench leaves. U is the level at which a charge gains an electron less that at which it loses one. It is given only at sites where every carrier is on or beside the defect, and the spin on the Mg changes in both steps with no bond between anions made or broken, so its mean needn't be the difference of the mean levels. A carrier counts as spread if under about half of it lies in a sphere of 15 atoms' volume. So small a cell can't hold a shallow, hydrogen-like state. A state with no unpaired electron is spin-restricted. Each method has its own state of each charge, which is the lowest that it found, except that one with a spread carrier has to be 0.7 eV lower to count, and one with a carrier trapped elsewhere 0.5 eV. Charges that weren't tried can be lower, as the film itself can trap further carriers. A bond is any contact within 0.45 Å of the covalent radii's sum that no third atom bridges at over 80°. Formation energies have the Fermi level at the method's own valence edge, and exchange atoms with hcp Mg. They leave out what the glass itself gained, where undoing the defect shows a gain. If the Mg held all the change, its formal valence would be the charge. An atom's spin or share is that in its Voronoi cell.", "charges_tried": ["+2", "+1", "0"], "site": "3 of 6", "place_angstrom": [7.28, 10.29, 0.84], "the_host_cells_atoms_by_number_of_bonds_in_r2scan": {"O": {"2": 72}, "Si": {"4": 36}}, "structure_before_relaxing_made_from_the_r2scan_host": {"lattice_angstrom": [[11.573, 0.278, -0.173], [0.278, 11.647, -0.398], [-0.173, -0.398, 12.012]], "positions_angstrom": {"O1": [11.55, 1.8, 0.83], "O2": [6.22, 11.76, 7.34], "O3": [9.06, 4.94, 7.55], "O4": [9.46, 1.67, 4.5], "O5": [2.82, 9.29, 10.07], "O6": [7.83, 0.16, 9.58], "O7": [5.97, 9.45, 3.18], "O8": [5.04, 8.09, 9.3], "O9": [9.36, 8.62, 0.98], "O10": [10.92, 0.62, 6.37], "O11": [7.13, 5.08, 9.16], "O12": [0.29, 8.32, 0.13], "O13": [6.18, 2.17, 6.28], "O14": [11.46, 4.52, 8.47], "O15": [6.84, 6.25, 6.73], "O16": [9.42, 6.23, 2.07], "O17": [9.95, 2.42, 8.13], "O18": [7.97, 3.73, 5.26], "O19": [4.25, 6.67, 6.3], "O20": [4.4, 7.66, 2.12], "O21": [3.64, 11.32, 11.55], "O22": [7.16, 9.54, 8.37], "O23": [1.06, 10.72, 11.32], "O24": [9.03, 8.34, 3.58], "O25": [0.81, 1.28, 8.5], "O26": [10.84, 4.31, 1.14], "O27": [2.21, 3.88, 9.85], "O28": [11.27, 8.5, 5.04], "O29": [9.69, 3.98, 3.41], "O30": [7.28, 8.12, 10.61], "O31": [9.84, 0.25, 11.17], "O32": [7.1, 7.46, 2.0], "O33": [9.38, 9.54, 9.69], "O34": [6.67, 11.41, 4.75], "O35": [1.03, 6.26, 1.43], "O36": [5.77, 2.05, 1.22], "O37": [2.91, 9.65, 0.79], "O38": [0.55, 5.64, 10.83], "O39": [10.62, 11.47, 8.32], "O40": [3.7, 2.53, 2.79], "O41": [3.81, 9.52, 7.5], "O42": [4.88, 0.26, 3.14], "O43": [10.87, 10.9, 0.81], "O44": [11.3, 9.16, 2.58], "O45": [2.97, 0.24, 9.46], "O46": [2.83, 4.79, 7.46], "O47": [3.2, 2.32, 7.94], "O48": [2.83, 7.27, -0.07], "O49": [8.33, 0.5, 6.56], "O50": [5.54, 6.06, 10.92], "O51": [5.14, 8.74, -0.09], "O52": [2.07, 9.24, 5.57], "O53": [10.55, 3.68, 5.95], "O54": [6.18, 2.53, 3.71], "O55": [4.28, 10.4, 4.9], "O56": [2.76, 7.27, 8.41], "O57": [4.34, 1.89, 10.96], "O58": [8.51, 7.28, 8.47], "O59": [1.81, 7.33, 3.75], "O60": [1.57, 6.69, 6.22], "O61": [5.64, 11.17, 9.85], "O62": [9.91, 10.68, 4.3], "O63": [0.06, 3.0, 11.02], "O64": [4.72, 4.18, 9.17], "O65": [2.75, 4.99, 2.92], "O66": [5.87, 7.0, 4.3], "O67": [11.7, 5.56, 3.37], "O68": [1.82, 3.33, 1.11], "O69": [5.49, 4.56, 5.28], "O70": [2.43, 0.01, 6.89], "O71": [6.23, 3.59, 11.29], "O72": [4.28, 4.17, 0.85], "Si73": [10.28, 3.91, 7.55], "Si74": [9.55, 11.15, 9.48], "Si75": [2.54, 10.13, 11.44], "Si76": [1.23, 6.99, 0.02], "Si77": [10.85, 9.31, 1.02], "Si78": [2.36, 0.97, 8.18], "Si79": [3.82, 8.29, 0.74], "Si80": [5.73, 7.65, 10.69], "Si81": [1.28, 7.89, 5.18], "Si82": [9.57, 0.42, 5.51], "Si83": [10.37, 9.19, 3.91], "Si84": [8.11, 8.6, 9.3], "Si85": [7.85, 5.89, 7.96], "Si86": [3.59, 8.6, 8.82], "Si87": [5.63, 6.13, 5.65], "Si88": [6.75, 11.07, 8.69], "Si89": [8.7, 7.67, 2.13], "Si90": [5.91, 4.7, 10.13], "Si91": [0.65, 4.19, 10.08], "Si92": [2.87, 6.34, 7.09], "Si93": [5.47, 10.8, 3.89], "Si94": [10.89, 1.11, 7.92], "Si95": [5.82, 7.87, 2.92], "Si96": [3.24, 10.19, 6.12], "Si97": [6.72, 0.65, 6.44], "Si98": [4.03, 0.35, 10.66], "Si99": [0.32, 3.05, 0.6], "Si100": [9.45, 3.27, 4.8], "Si101": [10.43, 5.05, 2.49], "Si102": [5.29, 3.13, 0.09], "Si103": [1.47, 5.98, 2.95], "Si104": [3.26, 3.78, 8.63], "Si105": [3.12, 3.77, 1.92], "Si106": [5.14, 1.8, 2.71], "Si107": [6.44, 3.27, 5.12], "Si108": [11.2, 0.36, 0.21], "Mg109": [7.28, 10.29, 0.84]}}, "gap_in_hse06_ev": 7.48, "gap_in_r2scan_ev": 6.37, "levels": [{"charges": "+2/+1", "above_valence_edge_in_hse06_ev": 4.2, "below_conduction_edge_in_hse06_ev": 3.28, "above_valence_edge_in_r2scan_ev": 3.28}, {"charges": "+1/0", "above_valence_edge_in_hse06_ev": 4.51, "below_conduction_edge_in_hse06_ev": 2.97, "above_valence_edge_in_r2scan_ev": 3.7}], "vertical_levels": [{"from_charge": "+2", "to_charge": "+1", "above_valence_edge_in_hse06_ev": 5.47, "below_conduction_edge_in_hse06_ev": 2.01}, {"from_charge": "+1", "to_charge": "+2", "above_valence_edge_in_hse06_ev": 2.43, "below_conduction_edge_in_hse06_ev": 5.05}, {"from_charge": "+1", "to_charge": "0", "above_valence_edge_in_hse06_ev": 6.49, "below_conduction_edge_in_hse06_ev": 0.99}, {"from_charge": "0", "to_charge": "+1", "above_valence_edge_in_hse06_ev": 1.56, "below_conduction_edge_in_hse06_ev": 5.92}], "u_by_charge_in_hse06_ev": {"+1": 0.31}, "states_in_hse06": [{"charge": "+2", "unpaired_electrons": 0, "lowest_of_the_charges_tried_at_fermi_levels": "below 4.20 eV", "formation_energy_in_r2scan_ev": -5.78, "correction_included_in_hse06_ev": 1.9, "bonds_of_the_added_Mg": "O at 2.02, O at 2.07, O at 2.07, O at 2.11 Å", "unpaired_electrons_tried_in_either_method": [0], "starts": {"HSE06": 1, "r²SCAN": 7}, "largest_force_ev_per_angstrom": 0.03, "relaxed_positions_of_atoms_that_moved_over_0.15_angstrom": {"O7": [6.03, 9.51, 2.98], "O9": [9.16, 8.73, 1.1], "O12": [0.15, 8.24, 0.2], "O24": [8.98, 8.26, 3.73], "O30": [7.17, 8.24, 10.69], "O44": [11.16, 9.07, 2.61], "O45": [3.06, 0.22, 9.34], "O50": [5.53, 6.04, 10.72], "O51": [5.24, 8.63, -0.04], "O55": [4.29, 10.29, 4.77], "O58": [8.43, 7.24, 8.63], "O70": [2.5, 0.04, 6.76], "Si80": [5.63, 7.6, 10.55], "Si89": [8.74, 7.59, 2.3], "Mg109": [7.18, 9.11, 0.64]}}, {"charge": "+1", "unpaired_electrons": 1, "carriers": "on or beside the defect", "lowest_of_the_charges_tried_at_fermi_levels": "above 4.20 eV and below 4.51 eV", "formation_energy_in_r2scan_ev": -2.5, "correction_included_in_hse06_ev": 0.54, "bonds_of_the_added_Mg": "O at 2.12, O at 2.13 Å", "atoms_with_most_spin": [{"atom": "Mg109", "spin": 0.69}], "unpaired_electrons_tried_in_either_method": [1], "starts": {"HSE06": 1, "r²SCAN": 18}, "largest_force_ev_per_angstrom": 0.028, "relaxed_positions_of_atoms_that_moved_over_0.15_angstrom": {"O9": [9.28, 8.73, 1.04], "O11": [7.17, 4.92, 9.08], "O30": [7.23, 8.3, 10.68], "O50": [5.68, 6.05, 10.83], "O58": [8.4, 7.24, 8.6], "Mg109": [7.65, 9.94, 0.37]}}, {"charge": "0", "unpaired_electrons": 0, "carriers": "on or beside the defect", "lowest_of_the_charges_tried_at_fermi_levels": "above 4.51 eV", "formation_energy_in_r2scan_ev": 1.2, "bonds_of_the_added_Mg": "O at 1.81, O at 2.00, Si at 2.49 Å", "unpaired_electrons_tried_in_either_method": [0, 2], "starts": {"HSE06": 1, "r²SCAN": 24}, "largest_force_ev_per_angstrom": 0.011, "relaxed_positions_of_atoms_that_moved_over_0.15_angstrom": {"O1": [11.38, 1.99, 0.83], "O2": [6.33, 11.91, 7.45], "O3": [9.01, 4.77, 7.56], "O4": [9.46, 1.46, 4.66], "O6": [7.98, 0.07, 9.7], "O8": [4.97, 8.24, 9.29], "O9": [9.64, 9.66, 0.39], "O10": [10.92, 0.39, 6.52], "O12": [0.49, 8.42, 0.18], "O13": [6.52, 2.24, 6.26], "O16": [9.09, 5.7, 2.81], "O17": [10.0, 2.31, 8.23], "O18": [8.17, 3.73, 4.93], "O19": [4.3, 6.3, 6.76], "O20": [4.28, 7.81, 2.21], "O21": [3.8, 11.35, 11.5], "O23": [1.23, 11.06, 11.29], "O24": [8.89, 8.13, 3.68], "O26": [10.78, 4.53, 1.17], "O27": [2.14, 3.75, 9.96], "O28": [11.24, 8.33, 4.98], "O29": [10.35, 3.5, 3.47], "O31": [9.89, -0.1, 11.46], "O32": [6.77, 6.91, 2.64], "O33": [9.44, 9.39, 9.57], "O35": [1.18, 6.25, 1.38], "O39": [10.79, 11.43, 8.57], "O41": [3.69, 9.47, 7.4], "O43": [11.66, 11.09, 1.19], "O44": [11.1, 8.95, 2.5], "O45": [3.15, 0.23, 9.37], "O46": [2.47, 4.8, 7.66], "O49": [8.35, 0.24, 6.65], "O52": [1.93, 9.33, 5.48], "O53": [10.6, 3.51, 6.06], "O56": [2.66, 7.31, 8.51], "O61": [5.79, 11.2, 9.88], "O62": [9.89, 10.48, 4.35], "O63": [-0.07, 3.16, 11.09], "O66": [5.31, 7.21, 4.68], "O69": [5.66, 4.57, 5.2], "Si74": [9.68, 11.02, 9.65], "Si75": [2.61, 10.26, 11.41], "Si77": [11.07, 9.58, 1.01], "Si82": [9.6, 0.17, 5.61], "Si83": [10.25, 8.98, 3.87], "Si84": [8.13, 8.57, 9.15], "Si87": [5.56, 6.07, 5.79], "Si89": [8.39, 7.13, 2.43], "Si92": [2.78, 6.3, 7.25], "Si94": [10.96, 1.0, 8.02], "Si95": [5.59, 7.83, 3.2], "Si99": [0.22, 3.22, 0.65], "Si100": [9.64, 3.05, 4.81], "Si101": [10.46, 4.9, 2.7], "Si107": [6.62, 3.28, 5.01], "Si108": [11.38, 0.47, 0.36], "Mg109": [8.43, 8.32, 0.24]}}], "notes_on_the_results": {"warnings": ["HSE06 often shares a hole between two O in silica, as at five of our six sites of Al there, where spin resonance finds it on one."]}}